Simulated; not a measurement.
{"material": "RuAl on Si(110)", "family": "metallic compounds on silicon and germanium", "design": {"semiconductor": "Si", "face": "(110)", "contact": "RuAl"}, "name": "RuAl on Si(110)", "semiconductor": "Si", "semiconductor_face": "(110)", "contact": "RuAl", "contact_structure": "CsCl type", "contact_space_group": "Pm-3m", "spin": "none, so any magnetic order is left out", "terminating_element": null, "segregated_element": null, "method": "Periodic cells of alternating semiconductor and contact, each with two interfaces and its own orientation of the contact, which takes the strain. The learned potential PET-MAD chose each cell's endings and arrangement. Our DFT code then relaxed all but the semiconductor's middle in r²SCAN (PAW, 480 eV). A barrier joins r²SCAN's Fermi level to the bulk's HSE06 band edges through the electrostatic potential in that middle, with spin–orbit coupling in the valence edge. It and the interface energy are means of the cell's two interfaces. The interface energy is against the bulk semiconductor and the strained contact, whose strain energy is the learned potential's, at the chemical potentials given, which are in the middle of any range that is left free, and against the pure element for any added atoms. That with no reservoir has each cell at the potentials that favour it least, of those that the two crystals allow. A relaxation has settled once its forces are under 0.12 eV/Å and the next step promises under 0.03 eV, or once they are under 0.35 eV/Å and two steps have gained under 0.03 eV.", "check_against_measurements": {"summary": "This method failed its comparison with measurements on such contacts. Against published barriers of 12 compound contacts on Si and Ge, half of them sputtered nitrides and most with one reading, it was 0.30 eV off (root mean square). The difference between two contacts was 0.36 eV off, which is worse than the 0.26 eV of predicting none, and had the right sign in only 7 of 18 pairs that differ by 0.2 eV or more. Three of the nitrides, including the worst miss, had an amorphous layer at the interface, which the calculation lacks, but it fails without them too. SiGe and interface energies are unchecked. So these values are this method's, and aren't known to be a real contact's.", "properties": {}}, "notes": ["every interface is clean and at 0 K; the search lets the outer 3 to 4 Å of each crystal mix, which for a reactive metal can take up most or all of the contact, as that may be only 11 Å thick", "the search is short and can miss the lowest arrangement, and the barriers have no image lowering or band bending", "the k-mesh is shifted to leave out the zone's centre, so states at a band's very edge aren't sampled; a negative barrier means that the Fermi level lies in the band, and its size is rough", "VASP supplied the band edges' small steps from the k-mesh to the true extrema, and the spin–orbit shift"], "caution": "Some of these results are doubtful; see the notes after them.", "electron_barrier_eV": 0.72, "hole_barrier_eV": 0.4, "hse06_band_gap_eV": 1.12, "interface_energy_J_per_m2": 0.02, "interface_energy_with_no_reservoir_J_per_m2": 0.71, "values_are": "means over the cells", "cells_without_a_result": 0, "barrier_standard_error_eV": 0.1, "barrier_standard_error_is": "from the 0.14 eV by which such a contact's cells usually scatter", "chemical_potentials_against_the_elements_eV": {"Si": 0.0, "Ru": -0.71, "Al": -0.71}, "cells": [{"contact_face": "(100)", "contact_strains_percent": [5.3, -0.7], "area_angstrom2": 83.7, "formula": "Al36Ru45Si114", "electron_barrier_eV": 0.8, "hole_barrier_eV": 0.32, "interface_energy_J_per_m2": -0.17, "k_mesh": [4, 4, 1], "largest_force_eV_per_angstrom": 0.094, "relaxation_settled": true, "thickest_mixed_layer_angstrom": 0.0, "contact_atoms": 81, "contact_atoms_over_3.6_angstrom_from_the_semiconductors": 45, "structure_from_the_learned_potential": {"lattice_angstrom": [[7.693, 5.44, 0.0], [-7.693, 5.44, 0.0], [-0.673, 4.517, 39.835]], "species": ["Ru", "Ru", "Ru", "Ru", "Ru", "Ru", "Ru", "Ru", "Ru", "Al", "Al", "Al", "Al", "Al", "Al", "Al", "Al", "Al", "Ru", "Ru", "Ru", "Ru", "Ru", "Ru", "Ru", "Ru", "Ru", "Si", "Si", "Si", "Si", "Si", "Si", "Si", "Si", "Si", "Si", "Si", "Si", "Si", "Si", "Si", "Si", "Si", "Si", "Si", "Si", "Si", "Si", "Si", "Si", "Si", "Si", "Si", "Si", "Si", "Si", "Si", "Si", "Si", "Si", "Si", "Si", "Si", "Si", "Si", "Si", "Si", "Si", "Si", "Si", "Si", "Si", "Si", "Si", "Si", "Si", "Si", "Si", "Si", "Si", "Si", "Si", "Si", "Si", "Si", "Si", "Si", "Si", "Si", "Si", "Si", "Si", "Si", "Si", "Si", "Si", "Si", "Si", "Si", "Si", "Si", "Si", "Si", "Si", "Si", "Si", "Si", "Si", "Si", "Si", "Si", "Si", "Si", "Si", "Si", "Si", "Si", "Si", "Si", "Si", "Si", "Si", "Si", "Si", "Si", "Si", "Si", "Si", "Si", "Si", "Si", "Si", "Si", "Si", "Si", "Si", "Si", "Si", "Si", "Si", "Ru", "Ru", "Ru", "Ru", "Ru", "Ru", "Ru", "Ru", "Ru", "Al", "Al", "Al", "Al", "Al", "Al", "Al", "Al", "Al", "Ru", "Ru", "Ru", "Ru", "Ru", "Ru", "Ru", "Ru", "Ru", "Al", "Al", "Al", "Al", "Al", "Al", "Al", "Al", "Al", "Ru", "Ru", "Ru", "Ru", "Ru", "Ru", "Ru", "Ru", "Ru", "Al", "Al", "Al", "Al", "Al", "Al", "Al", "Al", "Al"], "cartesian_positions_angstrom": [[5.675, 4.617, -16.017], [-3.731, 7.636, -16.017], [-0.307, 1.596, -16.014], [-5.442, 5.217, -16.012], [3.114, 6.428, -16.021], [-1.17, 5.824, -16.018], [1.401, 4.006, -16.012], [0.543, 8.246, -16.011], [-2.874, 3.406, -16.008], [0.972, 6.127, -14.662], [-1.603, 7.947, -14.641], [-3.316, 5.524, -14.639], [5.259, 6.73, -14.64], [3.544, 4.306, -14.642], [0.11, 10.368, -14.632], [1.832, 1.886, -14.632], [-0.737, 3.71, -14.629], [2.68, 8.544, -14.63], [3.135, 6.417, -13.006], [-1.197, 5.838, -13.001], [0.514, 8.222, -12.971], [-0.281, 1.632, -12.97], [-5.476, 5.182, -12.969], [1.423, 4.035, -12.97], [5.68, 4.615, -12.968], [-3.743, 7.639, -12.969], [-2.879, 3.409, -12.963], [0.972, 6.131, -11.896], [5.304, 6.788, -11.86], [-3.368, 5.469, -11.859], [0.092, 10.319, -11.814], [1.846, 1.938, -11.814], [-0.716, 3.795, -11.785], [2.653, 8.456, -11.781], [-1.636, 7.937, -11.785], [3.572, 4.322, -11.787], [-0.208, 5.269, -9.829], [2.144, 6.988, -9.825], [-1.842, 6.97, -9.582], [3.781, 5.288, -9.584], [5.714, 6.624, -9.558], [-3.774, 5.633, -9.556], [1.909, 1.387, -9.528], [-7.662, 5.431, -9.527], [-1.929, 2.722, -7.765], [1.924, 8.144, -7.746], [0.009, 4.107, -7.748], [-3.83, 4.088, -7.766], [1.904, 2.741, -7.646], [0.033, 9.513, -7.646], [-1.889, 8.206, -7.617], [3.826, 4.048, -7.619], [1.931, 6.801, -5.792], [-1.93, 6.785, -5.756], [-1.91, 1.386, -5.795], [1.924, 1.354, -5.755], [-3.852, 5.418, -5.794], [0.008, 0.013, -5.751], [-0.003, 5.442, -5.791], [3.86, 5.46, -5.753], [-3.846, 4.08, -3.846], [0.0, 9.519, -3.846], [0.0, 4.08, -3.846], [3.846, 4.08, -3.846], [-1.923, 8.159, -3.846], [1.923, 2.72, -3.846], [1.923, 8.159, -3.846], [-1.923, 2.72, -3.846], [-1.923, 6.8, -1.923], [1.923, 1.36, -1.923], [1.923, 6.8, -1.923], [-1.923, 1.36, -1.923], [-7.693, 5.44, -1.923], [3.846, 5.44, -1.923], [-3.846, 5.44, -1.923], [0.0, 5.44, -1.923], [0.0, 9.519, 0.0], [3.846, 4.08, 0.0], [-3.846, 4.08, 0.0], [0.0, 4.08, 0.0], [1.923, 2.72, 0.0], [-1.923, 2.72, 0.0], [-1.923, 8.159, 0.0], [1.923, 8.159, 0.0], [1.923, 1.36, 1.923], [-1.923, 1.36, 1.923], [-1.923, 6.8, 1.923], [1.923, 6.8, 1.923], [3.846, 5.44, 1.923], [0.0, 5.44, 1.923], [-7.693, 5.44, 1.923], [-3.846, 5.44, 1.923], [3.846, 4.08, 3.846], [0.0, 4.08, 3.846], [0.0, 9.519, 3.846], [-3.846, 4.08, 3.846], [-1.923, 2.72, 3.846], [1.923, 8.159, 3.846], [1.923, 2.72, 3.846], [-1.923, 8.159, 3.846], [-1.923, 1.361, 5.761], [1.924, 6.804, 5.786], [1.916, 1.35, 5.759], [-1.93, 6.794, 5.779], [-0.0, 5.441, 5.781], [-3.854, 5.431, 5.787], [3.846, 5.443, 5.762], [-0.008, -0.007, 5.763], [-0.017, 9.5, 7.675], [-1.919, 2.728, 7.676], [3.836, 4.067, 7.668], [1.92, 2.722, 7.666], [-3.848, 4.069, 7.724], [1.91, 8.158, 7.728], [0.002, 4.096, 7.721], [-1.939, 8.132, 7.722], [0.017, 0.031, 9.541], [5.734, 6.752, 9.541], [3.814, 5.446, 9.566], [-5.756, 6.779, 9.562], [-3.864, 5.414, 9.67], [1.92, 6.808, 9.673], [-1.925, 6.793, 9.69], [-0.02, 5.429, 9.693], [3.815, 4.089, 11.447], [1.939, 2.689, 11.447], [-0.072, 3.88, 11.477], [-1.866, 8.338, 11.476], [0.068, 9.672, 11.505], [-2.007, 2.548, 11.506], [-3.642, 4.25, 11.743], [1.703, 7.972, 11.747], [0.266, 10.636, 13.706], [-2.214, 1.583, 13.707], [-3.138, 5.715, 13.703], [1.191, 6.504, 13.703], [3.749, 4.64, 13.733], [1.995, 2.14, 13.735], [-0.484, 4.051, 13.779], [-1.466, 8.17, 13.779], [2.871, 8.832, 13.822], [-0.975, 6.109, 14.886], [5.853, 4.899, 14.893], [-0.11, 1.878, 14.894], [1.624, 4.332, 14.893], [-3.573, 7.884, 14.893], [3.327, 6.736, 14.896], [-5.276, 5.482, 14.897], [-2.654, 3.677, 14.93], [0.704, 8.54, 14.93], [-3.113, 5.807, 16.554], [1.163, 6.411, 16.555], [3.732, 4.589, 16.557], [2.01, 2.191, 16.558], [-0.534, 3.993, 16.565], [-1.418, 8.226, 16.566], [0.297, 10.651, 16.567], [5.445, 7.007, 16.568], [2.871, 8.829, 16.589], [-0.977, 6.109, 17.934], [-5.253, 5.509, 17.939], [3.299, 6.709, 17.939], [-3.545, 7.92, 17.94], [1.591, 4.298, 17.94], [5.859, 4.898, 17.944], [-0.121, 1.88, 17.945], [-2.682, 3.692, 17.946], [0.727, 8.527, 17.947], [2.867, 8.83, 19.427], [-3.116, 5.807, 19.424], [-1.409, 8.223, 19.428], [5.432, 7.016, 19.428], [-0.548, 3.996, 19.428], [1.158, 6.412, 19.425], [0.303, 10.643, 19.429], [2.012, 2.183, 19.428], [3.723, 4.596, 19.428], [-2.69, 3.692, 20.879], [-0.981, 6.11, 20.88], [0.729, 8.527, 20.881], [-0.126, 1.879, 20.884], [1.583, 4.297, 20.881], [3.293, 6.714, 20.879], [-5.255, 5.506, 20.881], [-3.545, 7.922, 20.881], [5.857, 4.901, 20.884], [2.865, 8.829, 22.333], [-3.116, 5.809, 22.334], [-1.409, 8.226, 22.337], [5.428, 7.017, 22.334], [-0.555, 3.997, 22.334], [1.156, 6.41, 22.334], [0.3, 10.643, 22.335], [2.01, 2.182, 22.337], [3.716, 4.597, 22.334]]}, "structure_relaxed_in_r2scan": {"lattice_angstrom": [[7.693, 5.44, 0.0], [-7.693, 5.44, 0.0], [-0.664, 4.518, 39.847]], "species": ["Ru", "Ru", "Ru", "Ru", "Ru", "Ru", "Ru", "Ru", "Ru", "Al", "Al", "Al", "Al", "Al", "Al", "Al", "Al", "Al", "Ru", "Ru", "Ru", "Ru", "Ru", "Ru", "Ru", "Ru", "Ru", "Si", "Si", "Si", "Si", "Si", "Si", "Si", "Si", "Si", "Si", "Si", "Si", "Si", "Si", "Si", "Si", "Si", "Si", "Si", "Si", "Si", "Si", "Si", "Si", "Si", "Si", "Si", "Si", "Si", "Si", "Si", "Si", "Si", "Si", "Si", "Si", "Si", "Si", "Si", "Si", "Si", "Si", "Si", "Si", "Si", "Si", "Si", "Si", "Si", "Si", "Si", "Si", "Si", "Si", "Si", "Si", "Si", "Si", "Si", "Si", "Si", "Si", "Si", "Si", "Si", "Si", "Si", "Si", "Si", "Si", "Si", "Si", "Si", "Si", "Si", "Si", "Si", "Si", "Si", "Si", "Si", "Si", "Si", "Si", "Si", "Si", "Si", "Si", "Si", "Si", "Si", "Si", "Si", "Si", "Si", "Si", "Si", "Si", "Si", "Si", "Si", "Si", "Si", "Si", "Si", "Si", "Si", "Si", "Si", "Si", "Si", "Si", "Si", "Si", "Ru", "Ru", "Ru", "Ru", "Ru", "Ru", "Ru", "Ru", "Ru", "Al", "Al", "Al", "Al", "Al", "Al", "Al", "Al", "Al", "Ru", "Ru", "Ru", "Ru", "Ru", "Ru", "Ru", "Ru", "Ru", "Al", "Al", "Al", "Al", "Al", "Al", "Al", "Al", "Al", "Ru", "Ru", "Ru", "Ru", "Ru", "Ru", "Ru", "Ru", "Ru", "Al", "Al", "Al", "Al", "Al", "Al", "Al", "Al", "Al"], "cartesian_positions_angstrom": [[5.671, 4.617, -16.041], [-3.734, 7.634, -16.042], [-0.31, 1.597, -16.04], [-5.445, 5.214, -16.04], [3.11, 6.428, -16.035], [-1.172, 5.823, -16.034], [1.4, 4.011, -16.035], [0.539, 8.24, -16.034], [-2.877, 3.406, -16.032], [0.97, 6.125, -14.641], [-1.609, 7.947, -14.629], [-3.32, 5.525, -14.631], [5.258, 6.726, -14.631], [3.546, 4.305, -14.629], [0.104, 10.364, -14.628], [1.833, 1.888, -14.629], [-0.733, 3.714, -14.619], [2.67, 8.536, -14.619], [3.138, 6.408, -13.003], [-1.2, 5.844, -13.004], [0.5, 8.215, -12.986], [-0.267, 1.635, -12.991], [-5.489, 5.176, -12.99], [1.436, 4.036, -12.986], [5.682, 4.613, -12.98], [-3.746, 7.638, -12.981], [-2.878, 3.406, -12.989], [0.968, 6.125, -11.876], [5.327, 6.794, -11.849], [-3.39, 5.458, -11.849], [0.086, 10.307, -11.8], [1.851, 1.942, -11.8], [-0.716, 3.777, -11.795], [2.651, 8.475, -11.794], [-1.649, 7.95, -11.759], [3.584, 4.3, -11.759], [-0.303, 5.179, -9.849], [2.238, 7.068, -9.849], [-1.817, 7.0, -9.563], [3.752, 5.247, -9.562], [5.685, 6.587, -9.544], [-3.751, 5.659, -9.544], [1.907, 1.393, -9.524], [-7.666, 5.414, -9.523], [-1.936, 2.711, -7.772], [1.926, 8.146, -7.736], [0.004, 4.099, -7.735], [-3.825, 4.093, -7.773], [1.896, 2.733, -7.634], [0.034, 9.512, -7.634], [-1.883, 8.21, -7.596], [3.814, 4.034, -7.597], [1.931, 6.8, -5.787], [-1.93, 6.781, -5.747], [-1.912, 1.385, -5.795], [1.92, 1.348, -5.748], [-3.853, 5.417, -5.794], [0.009, 0.014, -5.747], [-0.003, 5.442, -5.786], [3.858, 5.46, -5.747], [-3.846, 4.08, -3.846], [0.0, 9.519, -3.846], [0.0, 4.08, -3.846], [3.846, 4.08, -3.846], [-1.923, 8.159, -3.846], [1.923, 2.72, -3.846], [1.923, 8.159, -3.846], [-1.923, 2.72, -3.846], [-1.923, 6.8, -1.923], [1.923, 1.36, -1.923], [1.923, 6.8, -1.923], [-1.923, 1.36, -1.923], [-7.693, 5.44, -1.923], [3.846, 5.44, -1.923], [-3.846, 5.44, -1.923], [0.0, 5.44, -1.923], [0.0, 9.519, 0.0], [3.846, 4.08, 0.0], [-3.846, 4.08, 0.0], [0.0, 4.08, 0.0], [1.923, 2.72, 0.0], [-1.923, 2.72, 0.0], [-1.923, 8.159, 0.0], [1.923, 8.159, 0.0], [1.923, 1.36, 1.923], [-1.923, 1.36, 1.923], [-1.923, 6.8, 1.923], [1.923, 6.8, 1.923], [3.846, 5.44, 1.923], [0.0, 5.44, 1.923], [-7.693, 5.44, 1.923], [-3.846, 5.44, 1.923], [3.846, 4.08, 3.846], [0.0, 4.08, 3.846], [0.0, 9.519, 3.846], [-3.846, 4.08, 3.846], [-1.923, 2.72, 3.846], [1.923, 8.159, 3.846], [1.923, 2.72, 3.846], [-1.923, 8.159, 3.846], [-1.922, 1.362, 5.757], [1.924, 6.803, 5.783], [1.914, 1.351, 5.761], [-1.93, 6.796, 5.781], [-0.0, 5.441, 5.782], [-3.854, 5.433, 5.784], [3.849, 5.444, 5.762], [-0.008, -0.007, 5.758], [-0.016, 9.5, 7.667], [-1.919, 2.731, 7.668], [3.835, 4.065, 7.664], [1.924, 2.727, 7.664], [-3.845, 4.071, 7.719], [1.91, 8.16, 7.72], [0.003, 4.096, 7.722], [-1.937, 8.136, 7.722], [0.029, 0.044, 9.52], [5.725, 6.745, 9.519], [3.808, 5.443, 9.555], [-5.747, 6.786, 9.554], [-3.856, 5.42, 9.662], [1.916, 6.808, 9.663], [-1.914, 6.805, 9.697], [-0.026, 5.422, 9.698], [3.816, 4.102, 11.446], [1.936, 2.684, 11.446], [-0.101, 3.855, 11.467], [-1.84, 8.371, 11.468], [0.095, 9.709, 11.485], [-2.037, 2.517, 11.486], [-3.546, 4.34, 11.774], [1.607, 7.886, 11.776], [0.257, 10.657, 13.682], [-2.204, 1.566, 13.681], [-3.135, 5.742, 13.717], [1.188, 6.481, 13.716], [3.754, 4.649, 13.723], [1.99, 2.133, 13.722], [-0.462, 4.059, 13.771], [-1.486, 8.163, 13.771], [2.873, 8.831, 13.795], [-0.974, 6.11, 14.911], [5.852, 4.904, 14.902], [-0.107, 1.879, 14.902], [1.637, 4.34, 14.912], [-3.585, 7.882, 14.913], [3.34, 6.742, 14.907], [-5.288, 5.481, 14.907], [-2.652, 3.673, 14.924], [0.703, 8.549, 14.926], [-3.12, 5.802, 16.541], [1.17, 6.419, 16.541], [3.736, 4.592, 16.55], [2.007, 2.189, 16.55], [-0.533, 3.991, 16.553], [-1.418, 8.23, 16.553], [0.294, 10.651, 16.55], [5.449, 7.01, 16.55], [2.87, 8.83, 16.562], [-0.976, 6.11, 17.954], [-5.253, 5.505, 17.956], [3.301, 6.715, 17.956], [-3.544, 7.919, 17.962], [1.592, 4.302, 17.962], [5.861, 4.9, 17.963], [-0.12, 1.882, 17.964], [-2.681, 3.693, 17.956], [0.729, 8.527, 17.957], [2.87, 8.83, 19.428], [-3.115, 5.806, 19.427], [-1.404, 8.225, 19.429], [5.436, 7.017, 19.43], [-0.549, 3.997, 19.429], [1.159, 6.415, 19.427], [0.304, 10.644, 19.43], [2.016, 2.181, 19.43], [3.725, 4.598, 19.43], [-2.686, 3.693, 20.881], [-0.978, 6.111, 20.884], [0.732, 8.528, 20.884], [-0.121, 1.88, 20.887], [1.587, 4.297, 20.884], [3.296, 6.714, 20.881], [-5.25, 5.506, 20.884], [-3.54, 7.923, 20.885], [5.861, 4.901, 20.887], [2.87, 8.83, 22.338], [-3.114, 5.809, 22.339], [-1.403, 8.228, 22.342], [5.432, 7.017, 22.339], [-0.55, 3.996, 22.339], [1.159, 6.413, 22.338], [0.305, 10.643, 22.341], [2.015, 2.18, 22.341], [3.723, 4.598, 22.339]]}}, {"contact_face": "(100)", "contact_strains_percent": [2.0, -3.9], "area_angstrom2": 104.6, "formula": "Al48Ru62Si127", "electron_barrier_eV": 0.64, "hole_barrier_eV": 0.48, "interface_energy_J_per_m2": 0.21, "depth_of_the_deepest_atom_whose_bonding_differs_from_the_bulks_angstrom": 3.8, "k_mesh": [4, 2, 1], "largest_force_eV_per_angstrom": 0.096, "relaxation_settled": true, "thickest_mixed_layer_angstrom": 1.8, "contact_atoms": 110, "contact_atoms_over_3.6_angstrom_from_the_semiconductors": 60, "structure_from_the_learned_potential": {"lattice_angstrom": [[-7.693, 5.44, 0.0], [-3.846, -10.879, 0.0], [3.624, -0.393, 36.961]], "species": ["Ru", "Ru", "Ru", "Ru", "Ru", "Ru", "Ru", "Ru", "Ru", "Ru", "Ru", "Ru", "Al", "Al", "Al", "Al", "Al", "Al", "Al", "Al", "Al", "Al", "Al", "Al", "Ru", "Ru", "Ru", "Ru", "Ru", "Ru", "Ru", "Ru", "Ru", "Ru", "Ru", "Ru", "Si", "Si", "Si", "Si", "Si", "Si", "Si", "Si", "Si", "Si", "Si", "Si", "Si", "Ru", "Si", "Si", "Si", "Si", "Si", "Si", "Si", "Si", "Si", "Si", "Si", "Si", "Si", "Si", "Si", "Si", "Si", "Si", "Si", "Si", "Si", "Si", "Si", "Si", "Si", "Si", "Si", "Si", "Si", "Si", "Si", "Si", "Si", "Si", "Si", "Si", "Si", "Si", "Si", "Si", "Si", "Si", "Si", "Si", "Si", "Si", "Si", "Si", "Si", "Si", "Si", "Si", "Si", "Si", "Si", "Si", "Si", "Si", "Si", "Si", "Si", "Si", "Si", "Si", "Si", "Si", "Si", "Si", "Si", "Si", "Si", "Si", "Si", "Si", "Si", "Si", "Si", "Si", "Si", "Si", "Si", "Si", "Si", "Si", "Si", "Si", "Si", "Si", "Si", "Si", "Si", "Si", "Si", "Si", "Si", "Si", "Si", "Si", "Si", "Si", "Si", "Si", "Ru", "Si", "Si", "Si", "Si", "Si", "Si", "Si", "Si", "Si", "Si", "Si", "Si", "Ru", "Ru", "Ru", "Ru", "Ru", "Ru", "Ru", "Ru", "Ru", "Ru", "Ru", "Ru", "Al", "Al", "Al", "Al", "Al", "Al", "Al", "Al", "Al", "Al", "Al", "Al", "Ru", "Ru", "Ru", "Ru", "Ru", "Ru", "Ru", "Ru", "Ru", "Ru", "Ru", "Ru", "Al", "Al", "Al", "Al", "Al", "Al", "Al", "Al", "Al", "Al", "Al", "Al", "Ru", "Ru", "Ru", "Ru", "Ru", "Ru", "Ru", "Ru", "Ru", "Ru", "Ru", "Ru", "Al", "Al", "Al", "Al", "Al", "Al", "Al", "Al", "Al", "Al", "Al", "Al"], "cartesian_positions_angstrom": [[-5.672, -1.212, -14.91], [-2.768, -2.123, -14.906], [-10.457, -5.79, -14.856], [-7.556, 2.4, -14.868], [-6.631, -3.949, -14.953], [-9.515, -3.058, -14.926], [-1.821, 0.577, -14.875], [-4.706, 1.495, -14.868], [-8.542, -0.311, -14.912], [-3.722, -4.85, -14.941], [-4.713, -7.601, -14.918], [-7.591, -6.694, -14.871], [-0.828, -1.23, -13.436], [-8.553, -4.903, -13.467], [-7.605, -2.098, -13.503], [-6.628, 0.591, -13.409], [-1.787, -3.937, -13.483], [-3.77, -0.3, -13.458], [-5.616, 3.288, -13.355], [-4.691, -3.024, -13.52], [-3.751, -9.442, -13.461], [-2.775, -6.662, -13.522], [-5.647, -5.772, -13.549], [-6.665, -8.507, -13.398], [-7.515, 2.408, -11.741], [-10.421, -5.803, -11.562], [-6.633, -3.958, -12.016], [-9.537, -3.056, -11.927], [-5.713, -1.203, -11.785], [-2.81, -2.082, -11.871], [-8.598, -0.298, -11.745], [-4.642, 1.411, -11.565], [-4.735, -7.599, -11.901], [-1.847, 0.531, -11.716], [-3.689, -4.845, -11.9], [-7.57, -6.722, -11.52], [-8.536, -4.689, -10.652], [-7.598, -2.194, -10.708], [-6.705, 0.539, -10.391], [-1.76, -3.735, -10.694], [-5.652, 3.11, -10.335], [-3.867, -9.311, -10.667], [-5.545, -5.731, -10.865], [-4.73, -3.016, -10.776], [-0.89, -1.263, -10.523], [-2.85, -6.812, -10.675], [-3.81, -0.469, -10.332], [-6.478, -8.565, -10.34], [-7.093, -5.549, -9.161], [-2.534, -5.141, -9.152], [-10.579, -5.057, -9.028], [-7.994, -0.077, -8.304], [-7.714, -2.357, -8.414], [-3.821, -1.274, -7.921], [-4.759, -4.427, -8.921], [-7.824, 4.072, -7.784], [-5.787, 2.905, -7.875], [-5.62, -2.788, -7.55], [-5.76, -8.148, -7.906], [-2.078, -2.953, -7.868], [-3.667, -6.868, -7.764], [-9.76, -3.207, -7.706], [-5.671, -4.13, -5.666], [-5.748, 1.439, -5.9], [-1.948, -4.031, -5.756], [-5.771, -9.481, -5.877], [-9.658, -4.212, -5.654], [-3.839, 0.012, -5.888], [-7.647, -5.386, -5.638], [-0.095, -0.067, -5.776], [-3.774, -5.53, -5.771], [-7.687, 0.136, -5.879], [-7.639, -6.85, -7.394], [-3.846, -1.36, -3.846], [-7.693, -6.8, -3.846], [-7.693, 4.08, -3.846], [-3.846, -6.8, -3.846], [-7.693, -1.36, -3.846], [-5.77, -8.159, -3.846], [-5.77, -2.72, -3.846], [-9.616, -2.72, -3.846], [-1.923, -2.72, -3.846], [-5.77, 2.72, -3.846], [-5.77, -9.519, -1.923], [-5.77, -4.08, -1.923], [-9.616, -4.08, -1.923], [-1.923, -4.08, -1.923], [-5.77, 1.36, -1.923], [-3.846, -5.44, -1.923], [-3.846, 0.0, -1.923], [-7.693, 0.0, -1.923], [0.0, 0.0, -1.923], [-7.693, -5.44, -1.923], [-3.846, -6.8, 0.0], [-3.846, -1.36, 0.0], [-7.693, -1.36, 0.0], [-7.693, 4.08, 0.0], [-7.693, -6.8, 0.0], [-1.923, -2.72, 0.0], [-5.77, -8.159, 0.0], [-5.77, 2.72, 0.0], [-9.616, -2.72, 0.0], [-5.77, -2.72, 0.0], [-1.923, -4.08, 1.923], [-5.77, -9.519, 1.923], [-5.77, 1.36, 1.923], [-9.616, -4.08, 1.923], [-5.77, -4.08, 1.923], [0.0, 0.0, 1.923], [-3.846, -5.44, 1.923], [-7.693, -5.44, 1.923], [-7.693, 0.0, 1.923], [-3.846, 0.0, 1.923], [-7.693, 4.08, 3.846], [-3.846, -6.8, 3.846], [-7.693, -6.8, 3.846], [-7.693, -1.36, 3.846], [-3.846, -1.36, 3.846], [-9.616, -2.72, 3.846], [-1.923, -2.72, 3.846], [-5.77, -2.72, 3.846], [-5.77, 2.72, 3.846], [-5.77, -8.159, 3.846], [-9.64, -4.094, 5.736], [-1.916, -4.123, 5.721], [-5.739, -4.074, 5.845], [-5.771, 1.359, 5.779], [-5.799, -9.489, 5.779], [-7.685, -0.019, 5.751], [-0.031, 0.025, 5.731], [-3.858, -0.017, 5.813], [-7.695, -5.407, 5.78], [-3.84, -5.449, 5.785], [-7.679, -1.513, 7.561], [-5.787, -8.025, 7.637], [-7.741, 4.067, 7.599], [-1.876, -2.781, 7.614], [-5.778, 2.777, 7.673], [-3.805, -1.453, 7.737], [-9.661, -2.759, 7.648], [-3.804, -6.757, 7.751], [-7.719, -6.698, 7.748], [-5.756, -2.816, 7.857], [-7.556, -0.262, 9.49], [-5.77, 1.209, 9.42], [-0.271, -0.027, 9.47], [-5.813, -9.303, 9.553], [-3.773, 0.064, 9.552], [-1.636, -4.101, 9.523], [-9.983, -4.093, 9.545], [-3.416, -5.595, 9.807], [-8.282, -5.687, 9.834], [-5.202, -1.823, 10.072], [-6.983, -1.523, 11.601], [-5.857, -8.111, 11.675], [-4.812, -5.259, 11.689], [-3.816, -2.564, 11.714], [-1.128, -3.388, 11.714], [-0.136, -0.706, 11.72], [-7.775, -4.36, 11.726], [-8.8, -7.037, 11.721], [-5.879, 1.203, 11.752], [-2.11, -6.215, 11.732], [-10.608, -3.462, 11.748], [-3.005, 0.183, 11.83], [-6.757, -6.193, 12.85], [-5.86, -3.411, 12.762], [-4.976, -0.706, 12.882], [-3.965, -7.128, 12.956], [-7.847, 0.228, 12.915], [-3.963, 2.035, 12.96], [-6.876, 2.95, 12.926], [-8.726, -2.523, 12.914], [-2.04, -1.621, 12.983], [-4.894, -9.814, 13.011], [-2.991, -4.361, 13.012], [-9.693, -5.252, 13.016], [-4.931, -5.241, 14.549], [-7.764, -4.348, 14.554], [-6.831, -1.618, 14.548], [-5.882, -7.975, 14.608], [-3.977, -2.519, 14.573], [-5.888, 1.093, 14.579], [-8.755, -7.062, 14.608], [-3.02, 0.194, 14.609], [-9.72, -0.729, 14.596], [-10.678, -3.442, 14.625], [-8.762, 2.007, 14.616], [-7.793, 4.721, 14.639], [-6.832, -6.153, 16.02], [-5.88, -3.435, 15.992], [-3.958, -7.058, 16.038], [-8.748, -2.536, 16.021], [-4.931, -0.716, 16.023], [-7.802, 0.186, 16.027], [-6.839, 2.904, 16.043], [-3.963, 2.004, 16.047], [-3.005, -4.344, 16.037], [-2.045, -1.622, 16.046], [-4.921, -9.784, 16.062], [-9.71, -5.25, 16.058], [-6.84, -1.628, 17.538], [-3.967, -2.529, 17.541], [-8.768, 2.001, 17.545], [-7.794, -4.347, 17.544], [-4.923, -5.248, 17.54], [-9.725, -0.722, 17.54], [-8.759, -7.062, 17.556], [-5.882, -7.967, 17.553], [-10.685, -3.435, 17.551], [-5.881, 1.094, 17.55], [-3.005, 0.19, 17.554], [-7.801, 4.722, 17.556], [-5.883, -3.44, 19.03], [-2.999, -4.344, 19.034], [-7.805, 0.188, 19.035], [-6.84, -6.16, 19.054], [-3.956, -7.064, 19.051], [-8.764, -2.536, 19.039], [-3.958, 2.005, 19.055], [-4.921, -9.783, 19.058], [-9.726, -5.252, 19.059], [-4.924, -0.716, 19.044], [-2.038, -1.622, 19.047], [-6.843, 2.911, 19.048], [-6.846, -1.632, 20.534], [-3.969, -2.528, 20.531], [-8.768, 2.01, 20.534], [-7.802, -4.361, 20.549], [-4.922, -5.261, 20.543], [-9.728, -0.724, 20.534], [-8.759, -7.065, 20.558], [-5.88, -7.974, 20.551], [-10.695, -3.445, 20.55], [-5.87, 1.108, 20.542], [-3.0, 0.198, 20.545], [-7.809, 4.728, 20.55]]}, "structure_relaxed_in_r2scan": {"lattice_angstrom": [[-7.693, 5.44, 0.0], [-3.846, -10.879, 0.0], [3.663, -0.357, 36.954]], "species": ["Ru", "Ru", "Ru", "Ru", "Ru", "Ru", "Ru", "Ru", "Ru", "Ru", "Ru", "Ru", "Al", "Al", "Al", "Al", "Al", "Al", "Al", "Al", "Al", "Al", "Al", "Al", "Ru", "Ru", "Ru", "Ru", "Ru", "Ru", "Ru", "Ru", "Ru", "Ru", "Ru", "Ru", "Si", "Si", "Si", "Si", "Si", "Si", "Si", "Si", "Si", "Si", "Si", "Si", "Si", "Ru", "Si", "Si", "Si", "Si", "Si", "Si", "Si", "Si", "Si", "Si", "Si", "Si", "Si", "Si", "Si", "Si", "Si", "Si", "Si", "Si", "Si", "Si", "Si", "Si", "Si", "Si", "Si", "Si", "Si", "Si", "Si", "Si", "Si", "Si", "Si", "Si", "Si", "Si", "Si", "Si", "Si", "Si", "Si", "Si", "Si", "Si", "Si", "Si", "Si", "Si", "Si", "Si", "Si", "Si", "Si", "Si", "Si", "Si", "Si", "Si", "Si", "Si", "Si", "Si", "Si", "Si", "Si", "Si", "Si", "Si", "Si", "Si", "Si", "Si", "Si", "Si", "Si", "Si", "Si", "Si", "Si", "Si", "Si", "Si", "Si", "Si", "Si", "Si", "Si", "Si", "Si", "Si", "Si", "Si", "Si", "Si", "Si", "Si", "Si", "Si", "Si", "Si", "Ru", "Si", "Si", "Si", "Si", "Si", "Si", "Si", "Si", "Si", "Si", "Si", "Si", "Ru", "Ru", "Ru", "Ru", "Ru", "Ru", "Ru", "Ru", "Ru", "Ru", "Ru", "Ru", "Al", "Al", "Al", "Al", "Al", "Al", "Al", "Al", "Al", "Al", "Al", "Al", "Ru", "Ru", "Ru", "Ru", "Ru", "Ru", "Ru", "Ru", "Ru", "Ru", "Ru", "Ru", "Al", "Al", "Al", "Al", "Al", "Al", "Al", "Al", "Al", "Al", "Al", "Al", "Ru", "Ru", "Ru", "Ru", "Ru", "Ru", "Ru", "Ru", "Ru", "Ru", "Ru", "Ru", "Al", "Al", "Al", "Al", "Al", "Al", "Al", "Al", "Al", "Al", "Al", "Al"], "cartesian_positions_angstrom": [[-5.671, -1.25, -14.871], [-2.77, -2.157, -14.865], [-10.459, -5.83, -14.822], [-7.559, 2.364, -14.826], [-6.639, -3.987, -14.892], [-9.508, -3.101, -14.878], [-1.826, 0.54, -14.838], [-4.712, 1.46, -14.834], [-8.54, -0.348, -14.869], [-3.73, -4.89, -14.89], [-4.713, -7.644, -14.873], [-7.592, -6.73, -14.831], [-0.83, -1.266, -13.386], [-8.549, -4.942, -13.415], [-7.602, -2.136, -13.447], [-6.633, 0.552, -13.367], [-1.79, -3.969, -13.44], [-3.774, -0.335, -13.405], [-5.622, 3.253, -13.307], [-4.701, -3.066, -13.473], [-3.745, -9.488, -13.417], [-2.772, -6.704, -13.478], [-5.654, -5.811, -13.494], [-6.67, -8.546, -13.35], [-7.508, 2.364, -11.691], [-10.431, -5.845, -11.566], [-6.626, -4.001, -11.915], [-9.54, -3.095, -11.876], [-5.711, -1.233, -11.751], [-2.82, -2.121, -11.82], [-8.606, -0.333, -11.725], [-4.648, 1.375, -11.53], [-4.718, -7.653, -11.865], [-1.856, 0.488, -11.662], [-3.697, -4.895, -11.866], [-7.548, -6.756, -11.517], [-8.576, -4.749, -10.618], [-7.613, -2.209, -10.665], [-6.697, 0.492, -10.341], [-1.746, -3.768, -10.646], [-5.626, 3.094, -10.294], [-3.871, -9.352, -10.601], [-5.514, -5.812, -10.793], [-4.731, -3.047, -10.728], [-0.886, -1.308, -10.484], [-2.838, -6.85, -10.621], [-3.794, -0.484, -10.273], [-6.49, -8.613, -10.289], [-7.087, -5.44, -9.108], [-2.566, -5.135, -9.097], [-10.547, -5.084, -8.979], [-7.997, -0.055, -8.235], [-7.718, -2.339, -8.376], [-3.817, -1.263, -7.905], [-4.764, -4.438, -8.831], [-7.891, 4.027, -7.811], [-5.814, 2.916, -7.86], [-5.647, -2.734, -7.52], [-5.774, -8.155, -7.902], [-2.152, -2.997, -7.81], [-3.666, -6.898, -7.736], [-9.756, -3.202, -7.676], [-5.671, -4.15, -5.665], [-5.743, 1.443, -5.888], [-1.953, -4.051, -5.723], [-5.768, -9.484, -5.873], [-9.671, -4.23, -5.637], [-3.839, 0.019, -5.873], [-7.655, -5.39, -5.64], [-0.108, -0.087, -5.796], [-3.773, -5.551, -5.766], [-7.681, 0.142, -5.836], [-7.651, -6.839, -7.412], [-3.846, -1.36, -3.846], [-7.693, -6.8, -3.846], [-7.693, 4.08, -3.846], [-3.846, -6.8, -3.846], [-7.693, -1.36, -3.846], [-5.77, -8.159, -3.846], [-5.77, -2.72, -3.846], [-9.616, -2.72, -3.846], [-1.923, -2.72, -3.846], [-5.77, 2.72, -3.846], [-5.77, -9.519, -1.923], [-5.77, -4.08, -1.923], [-9.616, -4.08, -1.923], [-1.923, -4.08, -1.923], [-5.77, 1.36, -1.923], [-3.846, -5.44, -1.923], [-3.846, 0.0, -1.923], [-7.693, 0.0, -1.923], [0.0, 0.0, -1.923], [-7.693, -5.44, -1.923], [-3.846, -6.8, 0.0], [-3.846, -1.36, 0.0], [-7.693, -1.36, 0.0], [-7.693, 4.08, 0.0], [-7.693, -6.8, 0.0], [-1.923, -2.72, 0.0], [-5.77, -8.159, 0.0], [-5.77, 2.72, 0.0], [-9.616, -2.72, 0.0], [-5.77, -2.72, 0.0], [-1.923, -4.08, 1.923], [-5.77, -9.519, 1.923], [-5.77, 1.36, 1.923], [-9.616, -4.08, 1.923], [-5.77, -4.08, 1.923], [0.0, 0.0, 1.923], [-3.846, -5.44, 1.923], [-7.693, -5.44, 1.923], [-7.693, 0.0, 1.923], [-3.846, 0.0, 1.923], [-7.693, 4.08, 3.846], [-3.846, -6.8, 3.846], [-7.693, -6.8, 3.846], [-7.693, -1.36, 3.846], [-3.846, -1.36, 3.846], [-9.616, -2.72, 3.846], [-1.923, -2.72, 3.846], [-5.77, -2.72, 3.846], [-5.77, 2.72, 3.846], [-5.77, -8.159, 3.846], [-9.64, -4.094, 5.727], [-1.933, -4.132, 5.718], [-5.742, -4.047, 5.852], [-5.789, 1.378, 5.801], [-5.815, -9.489, 5.785], [-7.697, -0.02, 5.744], [-0.035, 0.042, 5.718], [-3.888, -0.022, 5.835], [-7.69, -5.395, 5.765], [-3.867, -5.447, 5.773], [-7.698, -1.519, 7.555], [-5.805, -8.033, 7.656], [-7.74, 4.088, 7.577], [-1.855, -2.783, 7.606], [-5.776, 2.819, 7.686], [-3.774, -1.469, 7.771], [-9.687, -2.76, 7.629], [-3.811, -6.739, 7.742], [-7.718, -6.665, 7.738], [-5.771, -2.818, 7.904], [-7.542, -0.26, 9.452], [-5.772, 1.24, 9.408], [-0.292, -0.054, 9.475], [-5.781, -9.281, 9.614], [-3.798, 0.079, 9.555], [-1.598, -4.068, 9.519], [-10.033, -4.075, 9.521], [-3.361, -5.598, 9.805], [-8.307, -5.645, 9.82], [-5.126, -1.838, 10.084], [-6.98, -1.534, 11.547], [-5.819, -8.08, 11.704], [-4.761, -5.301, 11.7], [-3.744, -2.598, 11.72], [-1.094, -3.388, 11.715], [-0.083, -0.709, 11.726], [-7.714, -4.413, 11.737], [-8.743, -7.01, 11.725], [-5.858, 1.237, 11.744], [-2.108, -6.25, 11.741], [-10.566, -3.447, 11.752], [-2.973, 0.198, 11.878], [-6.717, -6.207, 12.959], [-5.801, -3.417, 12.775], [-4.947, -0.716, 12.872], [-3.932, -7.14, 13.033], [-7.808, 0.216, 12.92], [-3.937, 2.044, 12.99], [-6.85, 2.957, 12.964], [-8.672, -2.544, 12.928], [-2.0, -1.621, 13.012], [-4.86, -9.816, 13.032], [-2.945, -4.375, 13.053], [-9.67, -5.252, 13.048], [-4.895, -5.24, 14.577], [-7.727, -4.356, 14.573], [-6.798, -1.625, 14.543], [-5.85, -7.983, 14.645], [-3.941, -2.527, 14.58], [-5.857, 1.091, 14.577], [-8.722, -7.059, 14.629], [-2.989, 0.196, 14.627], [-9.673, -0.746, 14.612], [-10.638, -3.443, 14.652], [-8.718, 1.995, 14.627], [-7.752, 4.721, 14.662], [-6.797, -6.154, 16.076], [-5.844, -3.434, 16.027], [-3.919, -7.054, 16.089], [-8.704, -2.541, 16.06], [-4.898, -0.721, 16.032], [-7.761, 0.177, 16.061], [-6.801, 2.897, 16.08], [-3.933, 2.001, 16.078], [-2.967, -4.348, 16.077], [-2.012, -1.63, 16.075], [-4.887, -9.79, 16.1], [-9.672, -5.249, 16.099], [-6.798, -1.629, 17.581], [-3.934, -2.531, 17.58], [-8.73, 1.995, 17.586], [-7.756, -4.349, 17.59], [-4.889, -5.245, 17.586], [-9.683, -0.723, 17.585], [-8.722, -7.065, 17.597], [-5.85, -7.972, 17.596], [-10.651, -3.436, 17.594], [-5.846, 1.086, 17.587], [-2.973, 0.187, 17.588], [-7.766, 4.715, 17.594], [-5.848, -3.442, 19.068], [-2.963, -4.347, 19.079], [-7.767, 0.185, 19.077], [-6.804, -6.163, 19.092], [-3.919, -7.065, 19.088], [-8.727, -2.538, 19.079], [-3.925, 2.0, 19.09], [-4.887, -9.786, 19.089], [-9.69, -5.253, 19.091], [-4.884, -0.716, 19.077], [-2.003, -1.624, 19.079], [-6.804, 2.908, 19.085], [-6.804, -1.633, 20.566], [-3.934, -2.528, 20.561], [-8.732, 2.006, 20.566], [-7.764, -4.365, 20.578], [-4.89, -5.265, 20.573], [-9.69, -0.725, 20.57], [-8.722, -7.065, 20.585], [-5.846, -7.974, 20.578], [-10.66, -3.448, 20.579], [-5.839, 1.102, 20.572], [-2.966, 0.194, 20.573], [-7.773, 4.726, 20.576]]}}], "notes_on_the_results": {"notes": ["in 1 of its 2 cells the two crystals have mixed, so the interface isn't abrupt: the barrier there is that of the mixed layer found, and not of the contact's own crystal and face, and the interface energy includes the heat of that reaction, as far as this thin cell and short search let it go", "the search could add or remove atoms at the chemical potentials given, as if from a reservoir, and the interface energy includes what that gained; had the two crystals been their only source, with pure elements left over, the same cells would give 0.71 J/m², or less if those elements reacted in turn"]}, "run_times": ["structure search with the learned potential PET-MAD, 7 runs (89 to 237 atoms): 371 to 1,351 s each on 16 vCPUs (AMD EPYC, Intel Xeon).", "r²SCAN relaxation in our DFT code, 2 runs (195 to 237 atoms): 165 to 358 s each on 16 vCPUs (AMD EPYC, Intel Xeon).", "r²SCAN single point in our DFT code (195 atoms): 1,766 s on 16 vCPUs (AMD EPYC).", "r²SCAN single point in our DFT code (237 atoms): 264 s on 16 vCPUs (AMD EPYC)."]}